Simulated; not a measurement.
{"formula": "Ca2AlNbO6", "space_group": "P2_1/c", "property": "infrared spectrum", "method": {"name": "r²SCAN, from the harmonic vibrations at Γ and the Born charges", "program": "dft", "known_error": "In our tests of r²SCAN on 200 measured infrared and Raman lines of 41 crystals, half of the frequencies were within 1.6% and nine in ten within 7%, soft ones worst, but no intensity was compared with a measurement."}, "notes": ["By symmetry, the optical modes are 12Ag + 12Bg, seen in Raman spectra alone; and 17Au + 16Bu, seen in infrared spectra alone.", "The lines are at their harmonic, transverse frequencies. Stability away from Γ wasn't calculated. Only some are described one by one, mostly the strongest. Intensities are areas, averaged over directions and for a mole of the formula as it's written. A relative one has the largest as 100, and is null where symmetry forbids the line. Brackets give the direction of the field that is absorbed. Only the main shares of the kinetic energy are given. A line with no motion named may still stretch bonds.", "The remaining notes are on the crystal's structure and ground state.", "In a wide-gap oxide of Ti, V, Nb, Ta, Mo or W, the gap in r²SCAN is typically 0 to 15% below the measured edge of absorption, by our tests."], "caution": "Some of these results are doubtful; see the notes after them.", "values": {"infrared_active_lines": 33, "strongest_line_cm-1": 299, "its_intensity_km_per_mol": 1346, "total_intensity_km_per_mol": 11705, "highest_polar_longitudinal_frequency_cm-1": 798, "lines": [{"frequency_cm-1": 125, "symmetry": "Au (∥ b)", "relative_intensity": 0, "raman_active": false, "kinetic_energy": "Nb 47%, Ca 36%, O 15%"}, {"frequency_cm-1": 285, "symmetry": "Bu (⊥ b)", "relative_intensity": 50, "raman_active": false, "kinetic_energy": "O 73%"}, {"frequency_cm-1": 297, "symmetry": "Au (∥ b)", "relative_intensity": 56, "raman_active": false, "kinetic_energy": "O 69%, Nb 22%"}, {"frequency_cm-1": 299, "symmetry": "Bu (⊥ b)", "relative_intensity": 100, "raman_active": false, "kinetic_energy": "O 48%, Nb 40%"}, {"frequency_cm-1": 312, "symmetry": "Bu (⊥ b)", "relative_intensity": 93, "raman_active": false, "kinetic_energy": "O 43%, Nb 39%"}, {"frequency_cm-1": 341, "symmetry": "Bu (⊥ b)", "relative_intensity": 37, "raman_active": false, "kinetic_energy": "O 85%"}, {"frequency_cm-1": 618, "symmetry": "Au (∥ b)", "relative_intensity": 51, "raman_active": false, "kinetic_energy": "O 96%", "motion": "stretches Nb–O"}, {"frequency_cm-1": 630, "symmetry": "Bu (⊥ b)", "relative_intensity": 60, "raman_active": false, "kinetic_energy": "O 96%", "motion": "stretches Nb–O"}, {"frequency_cm-1": 635, "symmetry": "Bu (⊥ b)", "relative_intensity": 54, "raman_active": false, "kinetic_energy": "O 96%", "motion": "stretches Nb–O"}, {"frequency_cm-1": 831, "symmetry": "Ag", "relative_intensity": null, "raman_active": true, "kinetic_energy": "O 100%", "motion": "stretches Nb–O and Al–O"}], "all_absorbing_lines_cm-1": [125, 130, 157, 178, 193, 204, 209, 220, 224, 285, 286, 292, 297, 299, 312, 328, 332, 341, 347, 361, 393, 439, 441, 448, 490, 494, 527, 612, 618, 627, 630, 635, 648], "their_relative_intensities": [0, 1, 2, 31, 19, 31, 4, 33, 30, 50, 25, 3, 56, 100, 93, 17, 13, 37, 34, 13, 9, 27, 31, 35, 3, 0, 0, 2, 51, 6, 60, 54, 0]}, "structure": {"cell": {"a": 5.36, "b": 5.425, "c": 9.296, "beta": 125.08}, "sites": [["Ca", "4e", 0.2414, 0.0368, 0.749], ["Al", "2a", 0, 0, 0], ["Nb", "2d", 0.5, 0, 0.5], ["O", "4e", 0.1698, 0.2171, 0.4626], ["O", "4e", 0.2449, 0.7085, 0.462], ["O", "4e", 0.3171, 0.0164, 0.2449]], "relaxed_in": "r²SCAN", "starting_structure": "a calculated one from the Open Quantum Materials Database"}, "ground_state": {"method": "r²SCAN", "program": "dft", "energy_above_hull_meV_per_atom": 0, "magnetic_order": "none"}, "notes_on_the_results": {"notes": ["The second strongest line, at 312 cm⁻¹, is 93% as strong as the strongest, so a small error could make them change places.", "The Born charges, as means over directions and each element's atoms, are 2.46 for Ca, 3.95 for Al, 6.22 for Nb and −2.51 for O."]}, "run_times": {"this_property": ["r²SCAN DFPT Γ-point phonons, permittivity and Born charges with their ground state (20 atoms, 36 k-points, 144-point k-mesh for the field's response in a reduced basis): 3.3 min on 16 vCPUs (AMD EPYC)."]}}